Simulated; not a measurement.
{"formula": "Mg2I3Br", "space_group": "C2/m", "property": "spin–orbit splittings at the band edges", "method": {"name": "r²SCAN with spin–orbit coupling", "program": "dft", "known_error": "In our tests on 11 semiconductors with no atom heavier than tellurium, r²SCAN's split-off energies were typically 5% under the measured ones (in Carrier and Wei, arXiv:cond-mat/0403409), while its gaps are usually too narrow, and its spin splittings have had only one test against measurement (Sakano et al., arXiv:1205.3005)."}, "notes": ["The bands, and so the gap, were made self-consistent with spin–orbit coupling, with no atom moved.", "The crystal has an inversion, which with time reversal keeps every level twofold, so no band's spins are split.", "Coordinates of k are in the reciprocal axes of the conventional cell.", "The remaining notes are on the crystal's structure and ground state.", "The gap of a halide in r²SCAN+rVV10 is typically 25 to 35% too narrow, by our tests.", "With spin–orbit coupling a gap in r²SCAN+rVV10 is usually too narrow, so it needn't be nearer the real one than the gap without."], "structure": {"cell": {"a": 17.895, "b": 4.087, "c": 14.067, "beta": 129.88}, "sites": [["Mg", "4i", 0.2497, 0, 0.1271], ["Mg", "4i", 0.2506, 0, 0.6283], ["I", "4i", 0.1242, 0, 0.1892], ["I", "4i", 0.3729, 0, 0.5537], ["I", "4i", 0.3733, 0, 0.0638], ["Br", "4i", 0.1483, 0, 0.7089]], "relaxed_in": "r²SCAN+rVV10", "starting_structure": "a calculated one from the Alexandria database"}, "values": {"r²SCAN_gap_without_the_coupling_eV": 4.02, "r²SCAN_gap_with_the_coupling_eV": 3.78, "valence_top_at": "Γ", "conduction_bottom_at": "zone-boundary point k = (1, 0, −1)", "valence_spin_splitting_meV": 0, "valence_spin_splitting_coefficient_α_eV_Å": 0, "conduction_spin_splitting_meV": 0, "conduction_spin_splitting_coefficient_α_eV_Å": 0}, "ground_state": {"method": "r²SCAN+rVV10", "program": "dft", "energy_above_hull_meV_per_atom": 12, "magnetic_order": "none"}, "notes_on_the_results": {"notes": ["Without the coupling, the valence edge at the zone-boundary point k = (0, 0, 0.5) has three levels within 311 meV. With it, the second pair of levels there lies 248 meV lower than the first, and the third 542 meV lower. The closest fit to one threefold level has a split-off energy of 359 meV. That doesn't count as a value, since levels so far apart may be unrelated, and fit by chance.", "Without the coupling, the conduction edge isn't a threefold level that lies clear of the other bands, so it gets no split-off energy."]}, "run_times": {"this_property": ["r²SCAN single point, 2 runs (12 atoms): 15 s (36 k-points) and 33 s (108 k-points) on 4 vCPUs (Intel Xeon).", "r²SCAN single point with band energies, 2 runs (12 atoms, 36 k-points): 6 s (bands at 76 k-points) and 6 s (bands at 61 k-points) on 16 vCPUs (AMD EPYC).", "r²SCAN+SOC single point with band energies (12 atoms, 36 k-points, with a search for the band edges over many further k-points): 9 s on 16 vCPUs (AMD EPYC).", "Together these used 8.8 vCPU-minutes."]}}